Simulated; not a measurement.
{"title": "Diffusion of Os through Ta, by vacancies", "series": ["Guests in Ta, on the host's site", "Os in elemental metals, on the host's site"], "method": "Plane-wave PAW DFT in our DFT code, in a neutral periodic cell of the ideal crystal, of fixed size, at 0 K, with no zero-point energy or spin–orbit coupling. The learned potential PET-OMat-S 1.0 proposed starting structures, and gives none of the values. r²SCAN relaxed them with quicker settings: a 2×2×2 k-mesh, a smearing of 0.2 eV, coarser grids, larger cores for a host's late metals, and plane waves that fade out around 390 eV. r²SCAN's energies are single points at those structures, on a 5×5×5 mesh (interpolated from a coarser one) with that cutoff at 570 eV and a search for lower electronic and magnetic states, and are extrapolated from a smearing of 0.1 eV to none. PBEsol, RPBE and optB86b-vdW gave single points on the coarse mesh, with spin only where r²SCAN has moments and with those structures stretched to each one's own lattice, and take r²SCAN's correction for the mesh. Tantalum has 13 valence electrons.", "search": "The potential found 4 forms and tried 29 paths between them. r²SCAN then made 5 relaxations, screened the saddles that could matter by single points, and made 2 climbing-image elastic bands, from bent starts. No saddle's vibrations were calculated. The search allows one vacancy, within 5.2 Å of the guest, and at most one host atom on a wrong site, so it leaves out clusters of vacancies. This is diffusion through the perfect lattice, while in a real film grain boundaries are often much faster.", "definitions": "The migration barrier is the highest saddle of the lowest path found on which the guest can travel without end, over the defect's lowest form. The pair has to travel as a whole, so the vacancy must also get round the guest, or leave it and come back. A binding energy is positive where the two attract. The activation energies are the highest saddle over the lone guest on its site, with and without the cost of making the vacancy, and hold at low temperature while few guests are paired. But where a vacancy costs less than the binding energy, most guests on these sites are paired in equilibrium, so the one with equilibrium vacancies counts from the pair, and equals the migration barrier. Clusters aren't allowed for. A guest that prefers another sort of site has to pay that difference too. A removed host atom joins the host. A relaxation volume is by how much the defect would swell a free crystal, and directions are on the conventional cell's three axes.", "known_errors": "Against measurements, the main method's activation energies were 7% off on average (0.23 eV, and at worst 32% too low, for Pt in Pt) for self-diffusion in 9 metals, and 6% off on average (0.22 eV, and at worst 17% too high, for Al in Zr) for 14 solutes in Ni, W, Ti and Zr. Differences between guests in one host were off by 0.28 eV, which is 74% of their mean size, and 10 of the 11 over 0.3 eV had the right sign. That misses our mark for the differences. The barrier wasn't checked apart from the other terms. In tests, a final mesh 1.6 times as dense moved 9 barriers by 0.01 eV on average (0.4% of their size, and 0.03 eV at most), and 21 vacancies' formation energies by 0.03 eV on average (1.4% of their size, and 0.13 eV at most). Cells of twice the size moved 14 barriers by 0.09 eV on average (3.0% of their size, and 0.39 eV at most), and 12 vacancies' formation energies by 0.07 eV on average (2.3% of their size, and 0.29 eV at most). VASP in our DFT code's place moved 7 barriers by 0.01 eV on average (0.3% of their size, and 0.02 eV at most), and 4 vacancies' formation energies by 0.01 eV on average (0.3% of their size, and 0.02 eV at most). The search can miss a lower path or form. Of 53 routes that a test searched again, twice as hard and with other potentials, 4 ended with a saddle or a resting form over 0.1 eV lower, and 2 with one that much higher, by up to 23% of the barrier. Binding energies are less sure in proportion. The denser mesh moved 7 of them by 0.03 eV on average (9% of their size, and 0.06 eV at most), and the larger cells moved 10 by 0.04 eV (10%, and 0.14 eV at most).", "host": {"name": "Ta", "structure": "body-centred cubic", "space_group": "Im-3m (229)", "r²SCAN lattice constants, Å": [3.305, 3.305, 3.305], "r²SCAN bulk modulus, GPa": 201, "supercell": "108 sites, at least 14.02 Å from their images"}, "values": {"migration barrier, eV": {"r²SCAN": 2.32, "PBEsol": 2.2, "RPBE": 2.07, "optB86b-vdW": 2.12}, "vacancy's formation energy, eV": {"r²SCAN": 3.17, "PBEsol": 3.28, "RPBE": 2.95, "optB86b-vdW": 3.19}, "activation energy with equilibrium vacancies, eV": {"r²SCAN": 5.2, "PBEsol": 5.2, "RPBE": 4.75, "optB86b-vdW": 5.04}, "binding energy of the lowest pair, eV": {"r²SCAN": 0.29, "PBEsol": 0.28, "RPBE": 0.28, "optB86b-vdW": 0.28}, "activation energy at a fixed concentration of vacancies, eV": {"r²SCAN": 2.03, "PBEsol": 1.92, "RPBE": 1.8, "optB86b-vdW": 1.85}, "r²SCAN binding energy of a pair 4.67 Å apart, partly with the quicker settings, eV": -0.13, "the path's highest hop that moves the guest": {"in which": "the guest moves 1.51 Å", "its top over the lowest pair, eV": {"r²SCAN": 2.32, "PBEsol": 2.2, "RPBE": 2.07, "optB86b-vdW": 2.12}}, "directions": "That barrier is for travel in all three dimensions.", "agreement": "r²SCAN, PBEsol, RPBE and optB86b-vdW put the migration barrier from 2.07 to 2.32 eV, a spread of 11% of r²SCAN's value."}, "rates": {"about": "Each is log₁₀ of a rate in s⁻¹, as ν exp(−E/kT) with that functional's energy. ν is 4.3 THz, the frequency in a sine-shaped well of the limiting hop's r²SCAN height, length and mass. That leaves out the entropy and the number of equivalent hops, which can add two or more decades, and an error of 0.1 eV is 0.75 decades at 400 °C.", "one pair's passages over the highest saddle": {"100 °C": {"r²SCAN": -18.7, "PBEsol": -17.1, "RPBE": -15.4, "optB86b-vdW": -16.0}, "400 °C": {"r²SCAN": -4.7, "PBEsol": -3.8, "RPBE": -2.9, "optB86b-vdW": -3.3}, "800 °C": {"r²SCAN": 1.7, "PBEsol": 2.3, "RPBE": 2.9, "optB86b-vdW": 2.7}}, "one guest atom's, with equilibrium vacancies": {"100 °C": {"r²SCAN": -57.6, "PBEsol": -57.6, "RPBE": -51.5, "optB86b-vdW": -55.4}, "400 °C": {"r²SCAN": -26.3, "PBEsol": -26.3, "RPBE": -22.9, "optB86b-vdW": -25.1}, "800 °C": {"r²SCAN": -11.8, "PBEsol": -11.8, "RPBE": -9.7, "optB86b-vdW": -11.0}}}, "the lowest form, in r²SCAN": {"form": "The guest is on a site of Ta, 0.03 Å from its centre. Empty site: Ta (3.3 Å from the guest).", "guest's nearest atoms' distances, Å": {"Ta": [2.78, 2.78, 2.78, 2.78, 2.79, 2.79, 2.79, 2.79, 3.3, 3.3, 3.3, 3.3, 3.3]}, "guest's Bader charge, e": -1.98, "guest's Bader volume, Å³": 23.5, "guest's moment, μB": 0.0, "relaxation volume, Å³": -12.9, "atoms around the guest (x y z from it, Å)": "Ta 1.71 -1.55 1.55; Ta 1.71 1.55 -1.55; Ta 1.71 1.55 1.55; Ta 1.71 -1.55 -1.55; Ta -1.58 -1.63 1.63; Ta -1.58 1.63 1.63; Ta -1.58 1.63 -1.63; Ta -1.58 -1.63 -1.63; Ta -3.30 0.00 0.00; Ta 0.04 -3.30 0.00; Ta 0.04 0.00 3.30; Ta 0.04 3.30 0.00; Ta 0.04 0.00 -3.30"}, "the highest saddle, in r²SCAN": {"on a hop in which": "the guest moves 1.51 Å", "guest's nearest atoms' distances, Å": {"Ta": [2.72, 2.72, 2.73, 2.78, 2.78, 2.79, 3.23, 3.25, 3.25]}, "guest's Bader charge, e": -1.59, "guest's Bader volume, Å³": 25.3, "guest's moment, μB": 0.0, "relaxation volume, Å³": -11.2, "atoms around the guest (x y z from it, Å)": "Ta -2.27 1.06 -1.05; Ta 1.05 -2.28 -1.05; Ta 1.05 1.06 2.28; Ta 2.68 -0.51 0.52; Ta -0.51 -0.50 -2.69; Ta -0.51 2.70 0.51; Ta -2.17 -2.16 -1.04; Ta -2.17 1.05 2.17; Ta 1.05 -2.17 2.18"}, "path": {"about": "Energies here are r²SCAN's with the quicker settings, over form A, which is the lowest with the final ones. These hops can be repeated without end, and each round advances the guest by 2.34 Å along [0 1 -1] on average.", "forms": {"A": {"energy, eV": 0.0, "form": "The guest is on a site of Ta, 0.03 Å from its centre. Empty site: Ta (3.3 Å from the guest)."}, "B": {"energy, eV": 0.6, "form": "The guest is on a site of Ta, 0.08 Å from its centre. Empty site: Ta (2.9 Å from the guest)."}, "C": {"energy, eV": 2.1, "form": "The guest lies off the sites, 1.43 Å from the nearest. Empty sites: Ta (1.4 Å from the guest), Ta (1.4 Å from the guest)."}}, "hops": [{"from": "A", "to": "B", "in which": "an atom of Ta moves 2.55 Å", "top, eV": 1.1}, {"from": "B", "to": "C", "in which": "the guest moves 1.51 Å", "top, eV": 2.24}, {"from": "C", "to": "B", "in which": "the guest moves 1.51 Å", "top, eV": 2.24}, {"from": "B", "to": "A", "in which": "an atom of Ta moves 2.55 Å", "top, eV": 1.1}]}, "run_times": ["r²SCAN relaxation of the perfect supercell, in our DFT code (108 atoms): 93 s on 16 vCPUs (AMD EPYC).", "r²SCAN single points at the full cutoff, on the fine mesh with a search for lower electronic states, and on the coarse mesh, in our DFT code, 5 runs (107 to 108 atoms): 48 to 53 s each on one H100.", "single points in PBEsol, RPBE, optB86b-vdW, in our DFT code, 4 runs (107 to 108 atoms): 12 to 26 s each on one H100.", "relaxations of a reference crystal or molecule in each functional, in our DFT code, 4 runs (1 to 2 atoms): 12 to 24 s each on 8 vCPUs (AMD EPYC).", "a search for forms and paths with the learned potential PET-OMat-S 1.0, which only proposes structures (107 atoms): 164 s on 8 vCPUs (Intel Xeon).", "a stretch of the search for the lowest path, which is many r²SCAN relaxations and elastic bands, in our DFT code (107 atoms): 69 s on one H100.", "a search for single sites' forms with the learned potential PET-OMat-S 1.0, which only proposes structures, 2 runs (107 to 108 atoms): 56 to 107 s each on 4 vCPUs (AMD EPYC).", "r²SCAN relaxations of one site, in our DFT code, 2 runs (107 to 108 atoms): 90 to 313 s each on 8 vCPUs (AMD EPYC, Intel Xeon 6975P-C)."]}